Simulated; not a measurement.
{"formula": "NiPt", "space_group": "R-3m", "property": "plasma frequency and Fermi velocity", "method": {"name": "r²SCAN", "program": "The DFT code and BoltzTraP2 26.3.1", "known_error": "In our tests on 28 metals, its plasma frequencies missed the measured ones by 13% in the median and were mostly too high, most of all in the magnets Fe and FeSn, at 1.7 and 2.6 times the measured."}, "notes": ["BoltzTraP2 interpolated the bands from 826 irreducible k-points. The sums over the Fermi surface are at 300 K, without spin–orbit coupling. The plasma frequency is Drude's, unscreened. All electrons are taken to have one mean free path λ, which isn't calculated. Correlations that make electrons heavier are left out.", "These are the figures of the magnetic order that is given, and can change much with that order.", "The remaining notes are on the crystal's structure and ground state.", "r²SCAN can give a metal moments that are too large, or that the real one lacks, and can choose the wrong order."], "caution": "The crystal's structure or ground state is in some doubt; see the notes after the results.", "values": {"plasma_frequency_eV": 6.96, "rms_fermi_velocity_1e5_m_per_s": 6.38, "resistivity_times_mean_free_path_1e-16_ohm_m2": 7.45, "lowest_plasma_frequency_eV": 4.86, "highest_plasma_frequency_eV": 7.81, "resistivity_times_mean_free_path_along_best_axis_1e-16_ohm_m2": 6.25, "resistivity_times_mean_free_path_along_worst_axis_1e-16_ohm_m2": 12.1, "spin_polarisation_of_current_percent": 15}, "structure": {"cell": {"a": 2.702, "c": 12.707}, "sites": [["Ni", "3a", 0, 0, 0], ["Pt", "3b", 0, 0, 0.5]], "relaxed_in": "r²SCAN", "starting_structure": "a calculated one from the Materials Project"}, "ground_state": {"method": "r²SCAN", "program": "dft", "energy_above_hull_meV_per_atom": 20, "magnetic_order": "ferromagnetic"}, "notes_on_the_results": {"notes": ["The plasma frequency is 7.81 eV in the ab plane and 4.86 along c, with a root mean square of 6.96.", "The resistivity times λ is 6.25 × 10⁻¹⁶ Ω m² in the ab plane and 12.1 along c, with a harmonic mean of 7.45.", "The mean plasma frequency is 5.27 eV for the majority spin and 4.55 eV for the minority spin, which add in squares. In these sums the two spins have 0.18 and 0.43 states per eV and atom, with root-mean-square velocities of 8.92 and 4.96 × 10⁵ m/s. With one relaxation time, the current's spin polarisation is 15%, in favour of the majority spin.", "The remaining notes are on the crystal's structure and ground state.", "The crystal lies 20 meV per atom above another structure of this formula, one from the Materials Project in space group P4/mmm."]}, "run_times": {"this_property": ["r²SCAN single point with band energies, 3 runs (2 atoms, 8,788 k-points, spin-polarised): from 29 s (bands at 320 k-points) to 34 s (bands at 290 k-points) on 4 vCPUs (AMD EPYC), summing to 96 s.", "BoltzTraP2, band interpolation and Boltzmann transport, 2 runs (2 atoms, 8 bands): 18 s (290 irreducible k-points) and 20 s (826 irreducible k-points) on 4 vCPUs (Intel Xeon).", "Together these used 8.9 vCPU-minutes."]}}